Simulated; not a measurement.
{"formula": "MgGa2V3O8", "space_group": "C2", "property": "relaxed structure and formation energy", "method": {"name": "r²SCAN", "program": "dft", "known_error": "On oxides and halides in our tests, it missed measured formation enthalpies by 0.07 eV per atom and volumes by 1% on average. Its competing phases and elements may have used any of our builds. Put on one zero, their energies agreed within 0.13 meV per atom in nine of ten, but about one magnetic run in fifty ended in another state."}, "notes": ["A learned potential took the relaxation's first steps, and DFT finished it. No distortion of lower symmetry was looked for, except any that an order of spins or orbitals brings, so the crystal may be unstable against one.", "The hull is built from a list of measured and predicted phases of these elements, in the same method. Most of those were relaxed by a learned potential and then loosely by DFT, which in a few left the potential's cell as it was.", "In our tests the cohesive energies of 22 transition metals missed by 0.4 eV per atom on average, and a compound carries its elements' errors in proportion.", "A label such as V1 counts that element's sites, in the structure's order.", "The formation energy is relative to hcp Mg, α-Ga, bcc V and O₂ molecules.", "Its gap is called direct or indirect in the zone of the magnetic cell, which is twice as large as the crystal's primitive cell and folds its bands.", "r²SCAN can choose the wrong magnetic order, or give one to a crystal that really has none."], "caution": "Some of these results are doubtful; see the notes after them.", "structure": {"cell": {"a": 10.095, "b": 5.854, "c": 5.971, "beta": 125.02}, "sites": [["Mg", "2a", 0, 0, 0], ["Ga", "4c", 0.1235, 0.5063, 0.87], ["V", "2b", 0, 0.0109, 0.5], ["V", "4c", 0.2461, 0.2472, 0.5006], ["O", "4c", 0.0033, 0.2441, 0.2494], ["O", "4c", 0.0089, 0.7628, 0.2615], ["O", "4c", 0.2463, 0.9995, 0.2535], ["O", "4c", 0.2485, 0.9981, 0.7412]], "relaxed_in": "r²SCAN", "before_relaxation": {"source": "a guess, made by putting other elements into another crystal's structure, and relaxing or resizing it with learned potentials", "space_group": "C2/m", "cell": {"a": 10.118, "b": 5.95, "c": 5.906, "beta": 124.95}, "sites": [["Mg", "2a", 0, 0, 0], ["Ga", "4i", 0.3782, 0, 0.1318], ["V", "2c", 0, 0, 0.5], ["V", "4f", 0.25, 0.25, 0.5], ["O", "4i", 0.2458, 0, 0.2538], ["O", "4i", 0.2486, 0, 0.7398], ["O", "8j", 0.0046, 0.2412, 0.2544]]}}, "values": {"formation_energy_eV_per_atom": -2.504, "energy_above_hull_meV_per_atom": 0, "cohesive_energy_eV_per_atom": 5.66, "band_gap_eV": 0.42, "gap_is_direct": false, "least_direct_gap_eV": 0.52, "density_g_per_cm3": 5.11, "volume_Å3_per_atom": 10.32, "magnetic_order": "antiferromagnetic", "kind_of_order_is_decided_in_this_method": true, "net_moment_μB_per_formula_unit": 0.0, "dimensions_of_bonding": 3, "is_polar": true, "nearest_neighbours_Å": {"Ga–O": 1.84, "V–O": 2.01, "Mg–O": 2.04}, "neighbours": {"Mg": "6 O (2 at 2.04 and 4 at 2.05 Å) [MgO₆ octahedron, angles 86 to 95°]", "Ga": "4 O (1 at 1.84, 2 at 1.86 and 1 at 1.90 Å) [GaO₄ tetrahedron]", "V1 and V2": "6 O at 2.01 to 2.08 Å [VO₆ octahedron, angles 86 to 96°]", "O1, O2 and O3": "1 Ga at 1.84 to 1.86 Å, 2 V at 2.01 to 2.07 Å and 1 Mg at 2.04 to 2.05 Å", "O4": "1 Ga at 1.90 Å and 3 V (1 at 2.04, 1 at 2.06 and 1 at 2.08 Å)"}, "shortest_distances_of_other_pairs_Å": {"V–V": 2.84, "Mg–V": 2.95, "Mg–Ga": 3.41, "Ga–V": 3.41, "Ga–Ga": 3.6}, "lowest_mixture_of_other_formulas": [{"formula": "GaV2O4", "space_group": "I4_1/amd", "share_of_atoms": 0.5, "formation_energy_eV_per_atom": -2.424, "structure_is_by_analogy": true}, {"formula": "MgGaVO4", "space_group": "P4_122", "share_of_atoms": 0.5, "formation_energy_eV_per_atom": -2.585, "structure_is_from": "OQMD"}], "energy_above_that_mixture_meV_per_atom": 0}, "notes_on_the_results": {"notes": ["The crystal's relaxation began in space group C2/m with 14 atoms in the primitive cell, and didn't keep that symmetry.", "Through its 6 O, Mg shares edges with 6 V, and corners with 6 Ga. Through its 4 O, Ga shares corners with 3 Mg and 9 V. Through its 6 O, each V shares edges with 2 Mg and 4 V, and corners with 6 Ga.", "The starting and relaxed structures are both distorted forms of one more symmetric crystal, but about different axes of it. So the two cells' axes are turned against each other, and their lengths and sites can't be compared one by one. The given structure, and any values by direction, are those of one domain of that distortion. A mixture of domains, or warmth, could average the distortion out.", "Without a U, the gap in r²SCAN of a compound with moments on an open d shell can be several times too narrow."]}, "run_times": {"relaxation_and_ground_state": ["The learned potential PET-OMat, first guess at the structure, which DFT may not use (14 atoms): 12 s on 4 vCPUs (AMD EPYC).", "r²SCAN single point, 2 runs (14 atoms): 13 s (192 k-points, light settings) and 24 s (4×4×4 k-mesh, spin-polarised) on 4 vCPUs (Intel Xeon).", "r²SCAN single point, 11 runs (spin-polarised): from 4 s (14 atoms, 192 k-points, light settings) to 35 s (28 atoms, 108 k-points, light settings) on 16 vCPUs, summing to 2.8 min.", "r²SCAN relaxation, 5 runs (spin-polarised): from 18 s (14 atoms, 576 k-points, 3 steps) to 1.7 min (28 atoms, 288 k-points, 2 steps) on 16 vCPUs (AMD EPYC), summing to 3.9 min.", "r²SCAN single point with band energies, 2 runs (28 atoms, 288 k-points, spin-polarised): 2.0 min (bands at 52 k-points) and 4.4 min (bands at 243 k-points) on 16 vCPUs.", "Together these used 3.5 vCPU-hours."]}}